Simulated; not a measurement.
{"material": "P6/mmm ZrB₂(0001) on P4/mmm FePt(101)", "family": "joints between two conductors", "design": {"substrate": "FePt", "film": "ZrB2", "fit": 1}, "method": "One abrupt interface between two stoichiometric slabs in vacuum, at 0 K, with the film strained to the substrate. Indices are on the axes of each space group's standard setting. Each crystal was relaxed beforehand in r²SCAN+rVV10 in VASP. The learned potential PET-MAD ranked its faces and endings, and with D3 chose the arrangement, and but for magnetic metals and some other magnets set the film's thinning and inner displacements and each slab's far face, which DFT holds as they are. r²SCAN+rVV10 in our DFT code (PAW, 480 eV, dipole correction) relaxed up to 6 Å on each side of the interface, and the same atoms of each slab alone, for up to three pairs of endings. The values are those of the pair with the highest work of separation less the cost of its two cuts, which is the potential's less what the bare slabs gain in DFT.", "check_against_measurements": {"summary": "The works were compared with published values for 30 pairs. The 6 pairs of solid elements, whose values rest on estimated surface energies, were 0.27 J/m² off (root mean square), but the 24 of a metal on a carbide, nitride or boride, mostly measured as liquid drops and then raised by 28% (the median by which the solid metals' calculated surface energies exceed their liquids' measured surface tensions), were 1.3 J/m² too high on average, and their differences hardly beat predicting none (1.15 against 1.26 J/m²). The work functions of 41 faces, nearly all of elements, were 0.31 eV off, and 0.11 eV too low on average. Works between other compounds, and the distance, are unchecked. About a fifth of the library was added after this comparison: most of its magnets, ordered alloys and semimetals, every crystal of over 24 atoms, and those with Pr, Nd or a noble gas.", "properties": {"work of separation": {"bar": "missed, with an error in a change of 1.18 J/m², against a bar of 0.45 and 1.44 for predicting no change", "least_change_taken_as_resolved": "1.45 J/m²"}, "contact potential": {"bar": "missed, with an error in a change of 0.41 eV, against a bar of 0.30 and 0.82 for predicting no change", "least_change_taken_as_resolved": "0.45 eV"}}}, "warnings": ["Nothing tests how far the two crystals would react in time, or whether this interface could be grown. Other faces, endings or oxygen contents can give very different values."], "substrate": {"formula": "FePt", "space_group": "P4/mmm", "lattice_lengths_A": [2.727, 2.727, 3.709], "face": "(101)", "cells_in_the_ending": 1, "outer_planes_before_relaxing": "FePt, FePt at 2.2 Å", "on_the_relaxed_bare_face": "each element's outermost atom lies at a depth of 0.0 Å for Fe and 0.3 Å for Pt", "bare_work_function_eV": 4.8}, "film": {"formula": "ZrB2", "space_group": "P6/mmm", "lattice_lengths_A": [3.165, 3.165, 3.547], "face": "(0001)", "cells_in_the_ending": 1, "outer_planes_before_relaxing": "Zr, B₂ at 1.8 Å", "on_the_relaxed_bare_face": "each element's outermost atom lies at a depth of 0.0 Å for Zr and 1.7 Å for B", "note": "The lattice lengths are the unstrained crystal's, and the bare levels the strained film's.", "bare_work_function_eV": 4.76}, "fit": "3 cells of ZrB₂(0001) on 2 of FePt(101), with [01-10] along [1-1-1], in 25.1 Å² and 60 atoms; the film is strained by −0.5% and −3.0% in the plane and +1.3% along its normal", "values": {"work_of_separation_J_per_m2": 4.88, "shortest_distance_across_A": 2.72, "contact_potential_eV": -0.05}, "standard_errors": {"work_of_separation_J_per_m2": 0.04, "contact_potential_eV": 0.69, "shortest_distance_across_A": 0.3}, "definitions": {"work_of_separation_J_per_m2": "The energy to part the interface into two relaxed slabs, with the film still strained.", "shortest_distance_across_A": "The shortest distance between an atom of the substrate and one of the film.", "contact_potential_eV": "The film's work function less the substrate's, on the bare faces that join.", "standard_errors": "Rough allowances for tied endings, a field in a slab, charge in r²SCAN's bands or a semimetal's gap on the k-mesh. They aren't statistical, and leave out the method's own error."}, "search": ["the learned potential PET-MAD, with D3's dispersion, relaxed 32 placings of 2 pairs of endings, and has a work of separation of 5.08 J/m² for this one", "FePt ends, before relaxing and in one cell of its face, in FePt, FePt at 2.2 Å", "ZrB₂ ends, before relaxing and in one cell of its face, in Zr, B₂ at 1.8 Å", "FePt's (101) is (111) on the fcc-like axes that are often used for it", "the potential has no spin, and was given Cr in place of Fe", "in the search, ferromagnetic FePt kept its bulk's structure throughout"], "other_endings": ["in the same DFT with ZrB₂ ending in B₂, Zr at 1.8 Å, which ranks 0.08 J/m² behind: contact potential +1.34 eV and work of separation 4.80 J/m², with a bare work function of 6.14 eV for ZrB₂ and B–Pt nearest across (its joined cell's furthest atom, of B, moved 0.19 Å)", "another pair of endings ties with the first, in this ranking or in the potential's alone, so its values could have come first"], "bonding": "shortest distance across 2.72 Å (Zr–Fe, the film's atom first); contacts within 1.17 times their covalent radii and 0.7 Å of both atoms' shortest: Zr–Fe 11.9 per nm² at 2.72–3.02 Å, Zr–Pt 23.9 per nm² at 2.77–3.41 Å", "structure": {"cell_A": [[2.727, 4.604, 0.0], [-2.727, 4.604, 0.0], [0.0, 0.0, 40.32]], "symbols": "Fe Pt Fe Pt Fe Pt Fe Pt Fe Pt Fe Pt Fe Pt Fe Pt Fe Pt Fe Pt Fe Pt Fe Pt B B Zr B B Zr B B Zr B B Zr B B Zr B B Zr B B Zr B B Zr B B Zr B B Zr B B Zr B B Zr", "substrate_atoms": 24, "positions_from_the_learned_potential_A": [[-0.0, 1.13, 7.27], [1.36, 3.43, 7.27], [-0.0, 2.75, 9.46], [-1.36, 5.05, 9.46], [0.0, 4.36, 11.66], [-1.36, 6.66, 11.66], [-0.0, 1.37, 13.86], [1.36, 3.67, 13.86], [0.0, 2.99, 16.05], [-1.36, 5.29, 16.05], [0.0, 0.0, 18.25], [1.36, 2.3, 18.25], [0.0, 5.73, 7.27], [-1.36, 3.43, 7.27], [-0.0, 7.35, 9.46], [1.36, 5.05, 9.46], [-0.0, 8.96, 11.66], [1.36, 6.66, 11.66], [-0.0, 5.98, 13.86], [-1.36, 3.67, 13.86], [0.0, 7.59, 16.05], [1.36, 5.29, 16.05], [0.0, 4.6, 18.25], [1.36, 6.91, 18.25], [0.91, 3.79, 33.05], [-0.92, 3.79, 33.05], [-0.0, 5.33, 31.38], [0.91, 3.79, 29.57], [-0.92, 3.79, 29.57], [-0.0, 5.33, 27.79], [0.91, 3.79, 25.99], [-0.92, 3.79, 25.99], [-0.0, 5.33, 24.2], [0.9, 3.79, 22.42], [-0.91, 3.79, 22.42], [-0.01, 5.36, 20.68], [-1.82, 5.32, 33.05], [1.81, 5.33, 33.05], [-0.0, 2.26, 31.38], [-1.82, 5.33, 29.57], [1.81, 5.33, 29.57], [-0.0, 2.26, 27.79], [-1.82, 5.33, 25.99], [1.81, 5.33, 25.99], [-0.0, 2.26, 24.2], [-1.83, 5.32, 22.42], [1.82, 5.32, 22.42], [-0.01, 2.26, 20.67], [0.91, 6.86, 33.05], [-0.92, 6.86, 33.05], [-0.0, 8.4, 31.38], [0.91, 6.86, 29.57], [-0.92, 6.86, 29.57], [-0.0, 8.4, 27.79], [0.91, 6.86, 25.99], [-0.92, 6.86, 25.99], [-0.0, 8.4, 24.21], [0.91, 6.86, 22.42], [-0.92, 6.86, 22.42], [-0.01, 8.36, 20.67]], "relaxed_positions_A": [[0.0, 1.13, 7.27], [1.36, 3.43, 7.27], [0.0, 2.75, 9.46], [-1.36, 5.05, 9.46], [0.0, 4.36, 11.66], [-1.36, 6.66, 11.66], [-0.01, 1.4, 13.85], [1.36, 3.69, 13.85], [-0.01, 2.95, 16.06], [-1.37, 5.31, 16.04], [-0.0, -0.08, 18.25], [1.37, 2.22, 18.42], [0.0, 5.73, 7.27], [-1.36, 3.43, 7.27], [0.0, 7.35, 9.46], [1.36, 5.05, 9.46], [0.0, 8.96, 11.66], [1.36, 6.66, 11.66], [0.0, 6.01, 13.89], [-1.36, 3.7, 13.85], [0.01, 7.58, 16.1], [1.37, 5.3, 16.04], [-0.02, 4.4, 17.99], [1.35, 6.81, 18.43], [0.92, 3.13, 33.12], [-0.91, 3.13, 33.12], [0.01, 4.67, 31.45], [0.92, 3.13, 29.64], [-0.9, 3.13, 29.64], [0.01, 4.67, 27.86], [0.92, 3.14, 26.06], [-0.9, 3.13, 26.06], [0.01, 4.67, 24.27], [0.92, 3.14, 22.48], [-0.9, 3.14, 22.48], [0.01, 4.68, 20.7], [-1.81, 4.67, 33.12], [1.82, 4.67, 33.12], [0.01, 1.6, 31.45], [-1.81, 4.67, 29.64], [1.82, 4.67, 29.64], [0.01, 1.6, 27.86], [-1.81, 4.67, 26.06], [1.82, 4.67, 26.06], [0.01, 1.6, 24.27], [-1.8, 4.67, 22.48], [1.82, 4.67, 22.48], [0.01, 1.6, 20.76], [0.92, 6.2, 33.12], [-0.91, 6.2, 33.12], [0.01, 7.74, 31.45], [0.92, 6.2, 29.64], [-0.9, 6.2, 29.64], [0.01, 7.74, 27.86], [0.92, 6.2, 26.06], [-0.9, 6.2, 26.06], [0.01, 7.74, 24.27], [0.92, 6.2, 22.48], [-0.9, 6.2, 22.48], [0.01, 7.73, 20.76]], "largest_force_eV_per_A": 0.045}, "run_times": ["structure search with the learned potential PET-MAD and D3 (60 atoms): 97 s on 16 vCPUs (AMD EPYC).", "r²SCAN+rVV10 relaxation of a slab in our DFT code, 7 runs (24 to 60 atoms): 33 to 2,237 s each on 16 vCPUs (AMD EPYC, Intel Xeon).", "r²SCAN+rVV10 single point of a slab in our DFT code, 5 runs (24 to 60 atoms): 28 to 1,147 s each on 16 vCPUs (AMD EPYC)."]}